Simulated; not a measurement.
{"formula": "TmBi2O4Cl", "space_group": "P4/mmm", "property": "dielectric response", "method": {"name": "r²SCAN perturbation theory, at 0 K", "program": "our DFT code", "known_error": "In our tests of r²SCAN on salts of Pb or Bi, without spin–orbit coupling, the static permittivity was typically 17% from the measured one and up to 68% (12 crystals), and no electronic permittivity under 10 was compared with a measurement, but no tested crystal had 4f in the core."}, "notes": ["The indices and the reflectance, at normal incidence, hold well below the gap and above the vibrations, and the polarisability is by Clausius and Mossotti's relation. A single permittivity is a mean over directions, and the single index and the reflectance follow from the mean electronic permittivity. The principal indices are listed lowest first, and the birefringence is their spread.", "Tensors have x along a and y in the plane of a and b, and a Born tensor is that of the atom at its site's listed position, with a row for each direction of the field.", "The listed frequencies are harmonic, at Γ and transverse, with each degenerate set given once. Stability away from Γ wasn't calculated.", "The remaining notes are on the crystal's structure and ground state.", "Tm is calculated as trivalent, with its 4f electrons held in the core, so their moment and levels are left out. Its PAW file is pslibrary's, regenerated with an added f projector that was set by agreement with VASP.", "Tm's empty 4f level may really lie below the conduction band, and narrow the gap.", "The gap in r²SCAN is typically 20 to 30% too narrow, by our tests.", "With spin–orbit coupling a gap in r²SCAN is usually too narrow, so it needn't be nearer the real one than the gap without.", "The ground state's values with spin–orbit coupling are our DFT code's without it, plus the changes that VASP finds in r²SCAN, since our DFT code can't add it with our PAW files that hold 4f electrons in the core."], "caution": "The crystal's structure or ground state is in some doubt; see the notes after the results.", "structure": {"cell": {"a": 3.83, "c": 8.946}, "sites": [["Tm", "1a", 0, 0, 0], ["Bi", "2h", 0.5, 0.5, 0.2756], ["O", "4i", 0, 0.5, 0.1502], ["Cl", "1b", 0, 0, 0.5]], "relaxed_in": "r²SCAN", "starting_structure": "a measured one from the Crystallography Open Database"}, "values": {"static_permittivity": 23.0, "electronic_permittivity": 5.05, "ionic_permittivity": 17.9, "refractive_index": 2.25, "principal_refractive_indices": [2.156, 2.293, 2.293], "birefringence": 0.137, "reflectance_below_the_gap": 0.148, "electronic_polarisability_Å3_per_formula_unit": 18.0, "static_permittivity_tensor": [[26.1, 0, 0], [0, 26.1, 0], [0, 0, 16.7]], "electronic_permittivity_tensor": [[5.26, 0, 0], [0, 5.26, 0], [0, 0, 4.65]], "born_charges_e": [{"site": "Tm", "mean": 4.08, "tensor": [[3.66, 0, 0], [0, 3.66, 0], [0, 0, 4.92]]}, {"site": "Bi", "mean": 4.19, "tensor": [[4.92, 0, 0], [0, 4.92, 0], [0, 0, 2.71]]}, {"site": "O", "mean": -2.65, "tensor": [[-3.7, 0, 0], [0, -2.13, 0], [0, 0, -2.12]]}, {"site": "Cl", "mean": -1.86}], "infrared_active_frequencies_cm-1": [99, 106, 107, 198, 275, 432, 482], "permittivity_that_each_adds": [6.62, 3.25, 0.19, 0.0, 6.66, 0.76, 0.42], "other_optical_frequencies_cm-1": [58, 129, 283, 315, 450, 480, 562], "highest_polar_longitudinal_frequency_cm-1": 562}, "ground_state": {"method": "r²SCAN", "program": "our DFT code", "energy_above_hull_meV_per_atom": 0, "magnetic_order_without_4f_moments": "none"}, "notes_on_the_results": {"notes": ["Of the 17.9 that the ions add to the mean permittivity, 6.66 comes from the vibration at 275 cm⁻¹ (kinetic energy 90% O), 6.62 from that at 99 cm⁻¹ (77% Cl and 18% Bi) and 3.25 from that at 106 cm⁻¹ (84% Cl and 14% Tm). The polar vibrations' mean frequency, weighted by what each adds and taken over inverse squares, is 129 cm⁻¹.", "The lowest optical vibration's kinetic energy is 96% Bi, and the highest one's 96% O.", "The structure's symmetry forbids piezoelectricity.", "The remaining notes are on the crystal's structure and ground state.", "The ground state's band edges weren't searched for again with spin–orbit coupling, so its gap with that may be too wide."]}, "run_times": {"this_property": ["Our DFT code, r²SCAN DFPT Γ-point phonons, permittivity and Born charges with their ground state (8 atoms, 100 k-points, 400-point k-mesh for the field's response in a reduced basis, 1,176-point k-mesh for the sum of the electric susceptibility): 3.1 min on 16 vCPUs (Intel Xeon)."]}}